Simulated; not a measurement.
{"formula": "La2Ga3", "space_group": "Cmce", "property": "orbital make-up of the electronic states", "method": {"name": "r²SCAN, with Löwdin's projections of the states", "program": "our DFT code", "known_error": "In our tests on 61 crystals, our DFT code and VASP agreed within 0.05 eV on a centre and 1 point on a share nine times in ten, but another choice of orbitals often changes a share by 10 to 60% of itself, and typically moves a centre by 0.1 eV, or by 0.3 for an early metal's d and 0.7 for a metal's p."}, "notes": ["Our DFT code projects the states on free atoms' orbitals, made orthogonal by Löwdin's method, and our own script averages over energy, so counts and shares are approximate.", "A shell's centre is the mean energy of the middle 80% of its filled states, over all its element's atoms, and its marks are the means around their 10% and 90% points. Its count includes its share of the bonds, so a formally empty shell has one too.", "Energies are from the Fermi level, and states are counted down to −12 eV, or −17 for La 5d, Ga 4s and Ga 4p. A shell may have gaps between its marks, so its centre is a mean and needn't be a level. Weight in a distant band can pull a mark far out, and the centre too.", "Densities of states are of both spins, and are converged to about 5%, except beside narrow peaks and in dips. Those at the Fermi level are averaged over about 0.1 eV, so beside a steep edge they take in its tail.", "The rest of the states lies in shells that aren't named, such as most elements' outer s, or in no orbital, as between the atoms. Most metals' empty p shells aren't projected on, so their neighbours' counts and shares take in part of that weight.", "The d shell of La is wide enough to take in part of the neighbours' states, so its weight in the filled states and at the Fermi level can be too high.", "The f shell of La is empty in the free atom, so its count is mixed in from other states, and its weight in the filled states and at the Fermi level depends much on the projection."], "structure": {"cell": {"a": 5.785, "b": 10.651, "c": 7.949}, "sites": [["La", "8f", 0, 0.1551, 0.4002], ["Ga", "4a", 0, 0, 0], ["Ga", "8e", 0.25, 0.4008, 0.25]], "relaxed_in": "r²SCAN", "starting_structure": "a guess, made by putting other elements into a known structure and scaling its cell"}, "values": {"filled_shells": {"La 5d": {"electrons_per_atom": 2.1, "centre_eV": -1.72, "lower_mark_eV": -6.0, "upper_mark_eV": -0.3}, "La 4f": {"electrons_per_atom": 0.1, "centre_eV": -1.15, "lower_mark_eV": -4.1, "upper_mark_eV": -0.2}, "Ga 4s": {"electrons_per_atom": 1.1, "centre_eV": -6.06, "lower_mark_eV": -8.4, "upper_mark_eV": -2.9}, "Ga 4p": {"electrons_per_atom": 2.1, "centre_eV": -2.3, "lower_mark_eV": -6.8, "upper_mark_eV": -0.5}}, "states_at_the_fermi_level_per_eV_per_atom": 0.57, "mean_states_per_eV_per_atom_in_ranges_from_the_fermi_level": {"−1.5 to 0 eV": 0.75, "−0.3 to 0 eV": 0.68, "0 to 0.3 eV": 0.62, "0 to 1.5 eV": 0.62}, "shares_at_the_fermi_level_percent": {"La 5d": 51, "Ga 4p": 34, "La 4f": 6, "Ga 4s": 4, "the rest": 5}, "states_at_the_fermi_level_per_eV_per_atom_of_its_element": {"La 5d": 0.72, "La 4f": 0.081, "Ga 4s": 0.036, "Ga 4p": 0.32}}, "ground_state": {"method": "r²SCAN", "program": "our DFT code", "energy_above_hull_meV_per_atom": 100, "magnetic_order": "none"}, "notes_on_the_results": {"notes": ["Within 1.5 eV of the Fermi level the density of states, per eV and atom and averaged over about 0.1 eV, is highest (0.99) at −1.05 eV. It stays above half of that from −2.38 to +0.93 eV, which reaches beyond those 1.5 eV. Within 1.5 eV of the Fermi level it is lowest (0.41) at +1.05 eV.", "The remaining notes are on the crystal's structure and ground state.", "Another structure of this formula, one from Alexandria in space group Cmcm, lies 100 meV per atom below the crystal."]}, "run_times": {"this_property": ["Our DFT code, r²SCAN single point with density of states (10 atoms, 245 k-points, 1,521-point k-mesh for the density of states): 19 s on 16 vCPUs (AMD EPYC)."]}}